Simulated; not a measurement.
{"formula": "Ta2Ru3Ga", "space_group": "Cmmm", "property": "optical response and colour of a metal", "method": {"name": "r²SCAN", "program": "dft", "known_error": "In our tests on 21 metals, its reflectance near 633 nm missed the measured one by 4 percentage points in the median, but by 19 to 28 in copper, TiN and AuAl₂, and in an earlier test by 38 in VN."}, "notes": ["The spectrum is that of independent particles, without local fields or spin–orbit coupling. The free electrons' damping isn't calculated, but taken as 0.1 eV. The transitions between bands are smeared by 0.1 eV, and their lifetimes, which would smooth peaks and dips, are left out.", "A reflectance is a flat surface's at normal incidence, and the colour is that of its mirror reflection in daylight. They and ε are means over polarisations. The film is free-standing and has that mean ε, and the sunlight is AM1.5G. The sphere is far smaller than the wavelength, and a value for a range is a mean over photon energy.", "The lowest plasmon is taken as the first energy at which ε₁ rises through zero with an ε₂ under 2, or under 5 if that zero is sharp. The strongest peak of energy loss can lie far higher. Over 8 eV ε₁ often grazes zero, so the plasmon can be many eV wide, and another zero could have counted. Its energy hasn't been tested against measurement."], "structure": {"cell": {"a": 4.327, "b": 13.018, "c": 3.19}, "sites": [["Ta", "4i", 0, 0.3365, 0], ["Ru", "2c", 0.5, 0, 0.5], ["Ru", "4j", 0, 0.1663, 0.5], ["Ga", "2a", 0, 0, 0]], "relaxed_in": "r²SCAN", "starting_structure": "a calculated one from the Alexandria database"}, "values": {"unscreened_plasma_energy_of_free_electrons_eV": 3.65, "least_unscreened_plasma_energy_over_polarisations_eV": 1.68, "polarisation_of_plasmon_and_onset": "along c", "lowest_plasmon_eV": 22.62, "interband_onset_eV": null, "reflectance_percent": {"450 nm": 57, "550 nm": 51, "633 nm": 50, "650 nm": 50}, "permittivity_at_633_nm": {"ε1": 19, "ε2": 21}, "interband_ε2": {"0.5 eV": 30, "0.75 eV": 20, "1 eV": 17, "1.25 eV": 17, "1.5 eV": 18, "2 eV": 21, "3 eV": 30, "5 eV": 15}, "colour_CIELAB": {"L*": 77, "a*": 1, "b*": -5, "C*": 5}, "sunlight_absorbed_by_an_opaque_piece_percent": 47, "daylight_through_a_10_nm_film_percent": 17, "width_of_hyperbolic_range_eV": 0.0, "absorption_of_a_small_sphere_in_water_um2_per_um3": {"400 to 700 nm": 6.4, "700 to 1350 nm": 4.1}, "mean_interband_ε2_from_800_to_2500_nm": 19}, "ground_state": {"method": "r²SCAN", "program": "dft", "energy_above_hull_meV_per_atom": 98, "magnetic_order": "none"}, "notes_on_the_results": {"notes": ["The free electrons' plasma energy is 3.65 eV (3.5 along a, 1.7 along b and 5.0 along c). The plasmon is given for light polarised along c, where the crystal conducts best. That polarisation's ε₁ first rises through zero at 1.27 eV, but with an ε₂ of 14 that is too damped to count as a plasmon. The lowest zero that is sharp, or has little loss, is the plasmon at 22.62 eV.", "Up to 8 eV, the mean ε₂ of the transitions between bands has a local peak of 32 at 2.8 eV. For light polarised along c, the ε₂ of the transitions between bands is already over 1 at 0.3 eV, the lowest energy that is looked at, so no onset is given. A clear window, in which it stays under 1 just above the plasmon, is looked for only where the plasmon lies under 5 eV.", "At 633 nm, depending on the polarisation, it reflects 53% along a, 52% along b and 45% along c, a contrast of 8 points.", "Between 0.5 and 5 eV, a small sphere of it in water absorbs with its most prominent peak at 1.33 eV, where its cross-section for each volume is 4.8 μm² per μm³ and ε is 2.1 + 13i for the polarisation that absorbs most. By 5 eV that cross-section has risen further, to 35. The sphere's plasmon needs ε₁ near −3.5 and a small ε₂.", "From 3.21 eV to 4.18 eV, ε₁ is negative for one polarisation and positive for another, and that is the widest of several such stretches. But to count as hyperbolic it has to be larger in size than ε₂ in both, and no such range is 0.05 eV wide. Within that stretch it comes nearest at 3.96 eV, where ε is −2.1 + 21i along a, 2.0 + 20i along b and −1.1 + 23i along c."]}, "run_times": {"this_property": ["r²SCAN single point with independent-particle optics (6 atoms, 640 k-points, 160-point k-mesh for the optics, 99 bands, k·p interpolation between the k-points): 77 s on 4 vCPUs (Intel Xeon)."]}}